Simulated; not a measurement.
{"formula": "Ag3(CO3)2", "space_group": "P-1", "property": "electric field gradients and quadrupole couplings", "method": {"name": "r²SCAN+rVV10", "program": "dft", "known_error": "In our tests on 74 crystals, none a known magnet or with a U, 83 quadrupole couplings lay typically 10% from the measured ones, but small ones can be far off, and in four salts with nearly degenerate d orbitals Fe's Mössbauer splittings were mostly 1.6 to 3 times too large."}, "notes": ["The gradients are for atoms at rest. Vzz is the tensor's principal value of largest size. A coupling is the size of eQVzz/h, for the isotope's tabulated quadrupole moment Q (Stone, IAEA, INDC(NDS)-0833, 2021). A site's number counts its element's sites in the structure's order.", "The gradients are those of the magnetic state, whose order, uneven filling of the orbitals or slight distortion can give a site a gradient or an asymmetry that the structure's symmetry forbids. Where it makes a site's atoms differ, the largest is given. An NQR line leaves out the hyperfine field of that order, which would split it.", "The remaining notes are on the crystal's structure and ground state.", "r²SCAN+rVV10 can choose the wrong magnetic order, or give one to a crystal that really has none."], "caution": "The crystal's structure or ground state is in some doubt; see the notes after the results.", "values": {"sites": {"Ag1": {"Vzz_1e21_V_per_m2": -8.01, "asymmetry": 0.39}, "Ag2": {"Vzz_1e21_V_per_m2": -8.94, "asymmetry": 0.6}, "C": {"Vzz_1e21_V_per_m2": 2.65, "asymmetry": 0.36}, "O1": {"Vzz_1e21_V_per_m2": 10.3, "asymmetry": 0.46, "Vzz_axis": "towards a neighbouring C", "isotope": "17O", "quadrupole_coupling_size_MHz": 6.38, "highest_NQR_line_MHz": 1.84}, "O2": {"Vzz_1e21_V_per_m2": 9.23, "asymmetry": 0.19, "Vzz_axis": "towards a neighbouring C", "isotope": "17O", "quadrupole_coupling_size_MHz": 5.72, "highest_NQR_line_MHz": 1.7}, "O3": {"Vzz_1e21_V_per_m2": 11.2, "asymmetry": 0.27, "Vzz_axis": "towards a neighbouring C", "isotope": "17O", "quadrupole_coupling_size_MHz": 6.91, "highest_NQR_line_MHz": 2.04}}}, "structure": {"cell": {"a": 3.223, "b": 4.593, "c": 9.39, "alpha": 92.77, "beta": 92.88, "gamma": 91.78}, "sites": [["Ag", "1a", 0, 0, 0], ["Ag", "2i", 0.2348, 0.2025, 0.5798], ["C", "2i", 0.2039, 0.2629, 0.2465], ["O", "2i", 0.0063, 0.01, 0.2386], ["O", "2i", 0.293, 0.3714, 0.1301], ["O", "2i", 0.3039, 0.3918, 0.3683]], "relaxed_in": "r²SCAN+rVV10", "starting_structure": "a calculated one from the Alexandria database"}, "ground_state": {"method": "r²SCAN+rVV10", "program": "dft", "energy_above_hull_meV_per_atom": 25, "magnetic_order": "antiferromagnetic"}, "notes_on_the_results": {"notes": ["By Löwdin's projections, O1's p orbital along the axis of Vzz holds 1.45 electrons, and the two across it 1.71 each on average; O2's p orbital along the axis of Vzz holds 1.46 electrons, and the two across it 1.67 each on average; O3's p orbital along the axis of Vzz holds 1.45 electrons, and the two across it 1.73 each on average. These counts move charge from anions to cations, so they compare only between sites with like neighbours, and to about 0.03 electron. In our tests such counts followed large changes of a gradient, but not always those of about 10%.", "The remaining notes are on the crystal's structure and ground state.", "The crystal's relaxation began in space group C2/m with 11 atoms in the primitive cell, and didn't keep that symmetry.", "Against the structure on which the magnetic orders were first compared, the lowest one's relaxation strains the crystal by up to 24.7% and shifts atoms by up to 0.90 Å.", "In r²SCAN+rVV10, a gap as narrow as this crystal's is often half the real one, or less."]}, "run_times": {"this_property": ["r²SCAN+rVV10 single point with electric field gradients (22 atoms, 300 k-points, spin-polarised): 68 s on 16 vCPUs (AMD EPYC).", "r²SCAN+rVV10 single point (22 atoms, 300 k-points, spin-polarised): 2.2 min on 16 vCPUs (AMD EPYC).", "Together these used 53 vCPU-minutes."]}}